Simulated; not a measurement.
{"formula": "C2H8I3N", "space_group": "Pccn", "property": "relaxed structure and formation energy", "method": {"name": "r²SCAN+rVV10", "program": "dft", "known_error": "On molecular and organic crystals with hydrogen in our tests, none with a Hubbard U, it put 14 formation energies 0.1 eV per atom below their measured enthalpies, and made volumes 5% too small, on average. Its competing phases and elements may have used any of our builds. Put on one zero, their energies agreed within 0.13 meV per atom in nine of ten, but about one magnetic run in fifty ended in another state."}, "notes": ["A learned potential took the relaxation's first steps, and DFT finished it. No distortion of lower symmetry was looked for, except any that an order of spins or orbitals brings, so the crystal may be unstable against one.", "The values with spin–orbit coupling rest on a further run, with no atom moved. All the others leave it out.", "The hull is built from a list of measured and predicted phases of these elements, in the same method. Most of those were relaxed by a learned potential and then loosely by DFT, which in a few left the potential's cell as it was.", "The formation energy leaves out zero-point energy, which matters with so much hydrogen, and in our tests those of compounds rich in N–H bonds lay 0.06 to 0.19 eV per atom below their measured enthalpies.", "The cohesive energy is relative to free atoms, and not to free molecules.", "An organic compound can lie far above the hull and still keep, since its bonds change only over high barriers.", "The groups are judged by their atoms' distances, and leave out bonds to metals.", "A label such as H1 counts that element's sites, in the structure's order.", "The formation energy is relative to graphite, H₂ molecules, N₂ molecules and solid I₂.", "Our list of phases has no other structure of this formula, so none was compared.", "In a crystal of molecules, the gap in r²SCAN+rVV10 was typically 35 to 45% narrower than by G₀W₀ in our tests.", "With spin–orbit coupling a gap in r²SCAN+rVV10 is usually too narrow, so it needn't be nearer the real one than the gap without."], "caution": "Some of these results are doubtful; see the notes after them.", "values": {"formation_energy_eV_per_atom": -0.257, "energy_above_hull_meV_per_atom": 56, "cohesive_energy_eV_per_atom": 3.35, "band_gap_eV": 2.23, "gap_is_direct": true, "least_direct_gap_eV": 2.23, "density_g_per_cm3": 3.21, "volume_Å3_per_atom": 15.75, "magnetic_order": "none", "formation_energy_with_spin_orbit_eV_per_atom": -0.254, "band_gap_with_spin_orbit_eV": 1.96, "least_direct_gap_with_spin_orbit_eV": 1.96, "covalent_groups_of_non_metals_per_formula_unit": {"C2H8N": 1, "I3": 1}, "dimensions_of_bonding": 0, "is_polar": false, "nearest_neighbours_Å": {"H–N": 1.03, "C–H": 1.09, "H–I": 2.9, "I–I": 2.93}, "neighbours": {"C": "3 H at 1.09 Å and 1 N at 1.49 Å", "H1, H2 and H3": "1 C at 1.09 Å", "H4": "1 N at 1.03 Å, facing 1 I at 2.90 Å (N–H···I 130°)", "N": "2 H at 1.03 Å (107° apart) and 2 C at 1.49 Å (C–N–C 113°)", "I1": "2 I at 2.93 Å (179° apart)", "I2": "3 H (1 at 2.90, 1 at 2.97 and 1 at 3.02 Å) (bonded to other atoms) and 1 I at 2.93 Å"}, "lowest_mixture_of_other_formulas": [{"formula": "NH4I3", "space_group": "Pnma", "share_of_atoms": 0.571, "formation_energy_eV_per_atom": -0.387, "structure_is_from": "the Materials Project"}, {"formula": "CH4", "space_group": "I-43m", "share_of_atoms": 0.357, "formation_energy_eV_per_atom": -0.258, "structure_is_from": "the Materials Project"}, {"formula": "C", "share_of_atoms": 0.071}], "energy_above_that_mixture_meV_per_atom": 56}, "structure": {"cell": {"a": 6.376, "b": 9.745, "c": 14.198}, "sites": [["C", "8e", 0.0871, 0.1806, 0.0922], ["H", "8e", 0.0136, 0.243, 0.5471], ["H", "8e", 0.0271, 0.6345, 0.3605], ["H", "8e", 0.1634, 0.1022, 0.0497], ["H", "8e", 0.1806, 0.1785, 0.6931], ["N", "4c", 0.25, 0.25, 0.1498], ["I", "4d", 0.25, 0.75, 0.1444], ["I", "8e", 0.0925, 0.0497, 0.3533]], "relaxed_in": "r²SCAN+rVV10", "before_relaxation": {"source": "a calculated one from the Materials Project", "space_group": "Pccn", "cell": {"a": 6.597, "b": 10.109, "c": 14.957}, "sites": [["C", "8e", 0.0909, 0.1829, 0.0912], ["H", "8e", 0.014, 0.2425, 0.5503], ["H", "8e", 0.0163, 0.6345, 0.3633], ["H", "8e", 0.1649, 0.1095, 0.0484], ["H", "8e", 0.1827, 0.1802, 0.6872], ["N", "4c", 0.25, 0.25, 0.1459], ["I", "4d", 0.25, 0.75, 0.1467], ["I", "8e", 0.0792, 0.0531, 0.3494]]}}, "notes_on_the_results": {"notes": ["The strongest bonds, judged by their lengths, form separate C₂H₈N and I₃ groups, and the shortest contact between those is H–I at 2.90 Å. Between atoms other than H it is N–I at 3.63 Å.", "The relaxed crystal is itself among the listed phases, one from the Materials Project, and the Materials Project or the COD lists a sample in its space group.", "No moments survive from a start with parallel spins.", "The band gap is direct, at a point near k = (0.3, 0, 0). The valence bands are as high at a point near k = (0.3, 0.17, 0.08), to within 0.01 eV. Here k is in the reciprocal axes of the conventional cell.", "Its band edges weren't searched for again with spin–orbit coupling, so its gap with that may be too wide."]}, "run_times": {"relaxation_and_ground_state": ["The learned potential PET-MAD, first guess at the structure, which DFT may not use (56 atoms): 19 s on 4 vCPUs (AMD EPYC).", "r²SCAN+rVV10 single point (56 atoms, 12 k-points, spin-polarised): 14 s on 16 vCPUs (Intel Xeon).", "r²SCAN+rVV10 single point (56 atoms, 8 k-points): 28 s on 4 vCPUs (Intel Xeon).", "r²SCAN+rVV10 relaxation, 2 runs (56 atoms): 30 s (12 k-points, 10 steps) and 32 s (48 k-points, 2 steps) on 16 vCPUs (Intel Xeon).", "r²SCAN+rVV10 single point with band energies, 2 runs (56 atoms, 12 k-points): 37 s (bands at 32 k-points) and 47 s (bands at 40 k-points) on 16 vCPUs (Intel Xeon).", "r²SCAN+rVV10+SOC single point with band energies (56 atoms, 8 k-points, bands at 13 k-points): 55 s on 16 vCPUs (Intel Xeon).", "Together these used 60 vCPU-minutes."]}}